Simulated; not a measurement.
{"formula": "MnGaMoO6", "space_group": "P4_2nm", "property": "infrared spectrum", "method": {"name": "r²SCAN+U (U = 1.7 eV on Mn and 2.7 eV on Mo), from the harmonic vibrations at Γ and the Born charges, with those charges from Berry phases, and with the electronic permittivity in HSE06", "program": "dft", "known_error": "In our tests of r²SCAN on 200 measured infrared and Raman lines of 41 crystals, half of the frequencies were within 1.6% and nine in ten within 7%, soft ones worst, but no intensity was compared with a measurement; none of those tests was on a magnet."}, "notes": ["In our tests HSE06's electronic permittivity was 5% below the measured one in MnO, and 7 to 25% below PBEsol+U's in four oxides.", "By symmetry, the optical modes are 3B1 + 9B2, seen in Raman spectra alone; 8A1 + 14E, seen in both Raman and infrared spectra; and 3A2, seen in neither.", "Only a few kinds of bond are examined in naming a mode's motion, so it may also stretch others.", "The lines are at their harmonic, transverse frequencies. Stability away from Γ wasn't calculated. Intensities are areas, averaged over directions and for a mole of the formula as it's written. A relative one has the largest as 100, and is null where symmetry forbids the line. Brackets give the direction of the field that is absorbed. Only the main shares of the kinetic energy are given.", "The remaining notes are on the crystal's structure and ground state.", "The gap in r²SCAN+U may be too narrow, but a U on Mo or W can also open a gap in a crystal that is really a metal.", "r²SCAN+U can choose the wrong magnetic order, or give one to a crystal that really has none."], "caution": "The crystal's structure or ground state is in some doubt; see the notes after the results.", "structure": {"cell": {"a": 4.508, "c": 8.978}, "sites": [["Mn", "2a", 0, 0, 0], ["Ga", "2a", 0, 0, 0.334], ["Mo", "2a", 0, 0, 0.6672], ["O", "4c", 0.1918, 0.1918, 0.8383], ["O", "4c", 0.1959, 0.1959, 0.1632], ["O", "4c", 0.2002, 0.2002, 0.4995]], "relaxed_in": "r²SCAN+U (U = 1.7 eV on Mn and 2.7 eV on Mo)", "starting_structure": "a calculated one from the Alexandria database"}, "values": {"infrared_active_lines": 22, "strongest_line_cm-1": 447, "its_intensity_km_per_mol": 3142, "total_intensity_km_per_mol": 12994, "highest_polar_longitudinal_frequency_cm-1": 772, "lines": [{"frequency_cm-1": 116, "symmetry": "E (⊥ c)", "relative_intensity": 4, "raman_active": true, "kinetic_energy": "Mo 58%, Ga 34%"}, {"frequency_cm-1": 154, "symmetry": "B1", "relative_intensity": null, "raman_active": true, "kinetic_energy": "O 100%"}, {"frequency_cm-1": 162, "symmetry": "E (⊥ c)", "relative_intensity": 0, "raman_active": true, "kinetic_energy": "Ga 40%, Mn 34%, O 15%"}, {"frequency_cm-1": 179, "symmetry": "B2", "relative_intensity": null, "raman_active": true, "kinetic_energy": "Ga 44%, Mo 35%"}, {"frequency_cm-1": 229, "symmetry": "E (⊥ c)", "relative_intensity": 32, "raman_active": true, "kinetic_energy": "Ga 69%, O 24%"}, {"frequency_cm-1": 230, "symmetry": "A2", "relative_intensity": null, "raman_active": false, "kinetic_energy": "O 100%"}, {"frequency_cm-1": 261, "symmetry": "E (⊥ c)", "relative_intensity": 61, "raman_active": true, "kinetic_energy": "Mo 55%, O 40%"}, {"frequency_cm-1": 276, "symmetry": "A2", "relative_intensity": null, "raman_active": false, "kinetic_energy": "O 100%"}, {"frequency_cm-1": 285, "symmetry": "B2", "relative_intensity": null, "raman_active": true, "kinetic_energy": "Mo 42%, Ga 38%, O 20%"}, {"frequency_cm-1": 298, "symmetry": "E (⊥ c)", "relative_intensity": 0, "raman_active": true, "kinetic_energy": "O 74%"}, {"frequency_cm-1": 302, "symmetry": "A1 (∥ c)", "relative_intensity": 5, "raman_active": true, "kinetic_energy": "Ga 76%"}, {"frequency_cm-1": 315, "symmetry": "E (⊥ c)", "relative_intensity": 9, "raman_active": true, "kinetic_energy": "O 66%"}, {"frequency_cm-1": 322, "symmetry": "B2", "relative_intensity": null, "raman_active": true, "kinetic_energy": "Mn 58%, O 29%"}, {"frequency_cm-1": 347, "symmetry": "E (⊥ c)", "relative_intensity": 13, "raman_active": true, "kinetic_energy": "Mn 48%, O 39%"}, {"frequency_cm-1": 364, "symmetry": "E (⊥ c)", "relative_intensity": 22, "raman_active": true, "kinetic_energy": "Mn 50%, O 40%"}, {"frequency_cm-1": 367, "symmetry": "A1 (∥ c)", "relative_intensity": 18, "raman_active": true, "kinetic_energy": "Mo 52%, Mn 31%, O 17%"}, {"frequency_cm-1": 378, "symmetry": "B1", "relative_intensity": null, "raman_active": true, "kinetic_energy": "O 100%"}, {"frequency_cm-1": 397, "symmetry": "B1", "relative_intensity": null, "raman_active": true, "kinetic_energy": "O 100%"}, {"frequency_cm-1": 436, "symmetry": "A2", "relative_intensity": null, "raman_active": false, "kinetic_energy": "O 100%"}, {"frequency_cm-1": 447, "symmetry": "A1 (∥ c)", "relative_intensity": 100, "raman_active": true, "kinetic_energy": "O 53%, Mn 46%", "motion": "stretches Mn–O"}, {"frequency_cm-1": 462, "symmetry": "E (⊥ c)", "relative_intensity": 0, "raman_active": true, "kinetic_energy": "O 97%"}, {"frequency_cm-1": 471, "symmetry": "E (⊥ c)", "relative_intensity": 1, "raman_active": true, "kinetic_energy": "O 95%", "motion": "stretches Mn–O and Mo–O"}, {"frequency_cm-1": 514, "symmetry": "E (⊥ c)", "relative_intensity": 38, "raman_active": true, "kinetic_energy": "O 93%"}, {"frequency_cm-1": 520, "symmetry": "E (⊥ c)", "relative_intensity": 28, "raman_active": true, "kinetic_energy": "O 96%", "motion": "stretches Mn–O and Mo–O"}, {"frequency_cm-1": 526, "symmetry": "B2", "relative_intensity": null, "raman_active": true, "kinetic_energy": "O 91%"}, {"frequency_cm-1": 534, "symmetry": "A1 (∥ c)", "relative_intensity": 12, "raman_active": true, "kinetic_energy": "O 96%"}, {"frequency_cm-1": 562, "symmetry": "E (⊥ c)", "relative_intensity": 52, "raman_active": true, "kinetic_energy": "O 93%", "motion": "stretches Mn–O and Mo–O"}, {"frequency_cm-1": 573, "symmetry": "A1 (∥ c)", "relative_intensity": 0, "raman_active": true, "kinetic_energy": "O 99%"}, {"frequency_cm-1": 577, "symmetry": "B2", "relative_intensity": null, "raman_active": true, "kinetic_energy": "O 93%"}, {"frequency_cm-1": 622, "symmetry": "A1 (∥ c)", "relative_intensity": 0, "raman_active": true, "kinetic_energy": "O 99%", "motion": "stretches Mo–O and Mn–O"}, {"frequency_cm-1": 626, "symmetry": "E (⊥ c)", "relative_intensity": 15, "raman_active": true, "kinetic_energy": "O 92%", "motion": "stretches Mo–O"}, {"frequency_cm-1": 628, "symmetry": "B2", "relative_intensity": null, "raman_active": true, "kinetic_energy": "O 95%", "motion": "stretches Mn–O and Mo–O"}, {"frequency_cm-1": 636, "symmetry": "B2", "relative_intensity": null, "raman_active": true, "kinetic_energy": "O 84%", "motion": "stretches Mo–O and Mn–O"}, {"frequency_cm-1": 699, "symmetry": "A1 (∥ c)", "relative_intensity": 2, "raman_active": true, "kinetic_energy": "O 99%"}, {"frequency_cm-1": 713, "symmetry": "B2", "relative_intensity": null, "raman_active": true, "kinetic_energy": "O 80%", "motion": "stretches Mo–O"}, {"frequency_cm-1": 767, "symmetry": "A1 (∥ c)", "relative_intensity": 1, "raman_active": true, "kinetic_energy": "O 100%", "motion": "stretches Mo–O"}, {"frequency_cm-1": 796, "symmetry": "B2", "relative_intensity": null, "raman_active": true, "kinetic_energy": "O 100%", "motion": "stretches Mo–O"}]}, "ground_state": {"method": "r²SCAN+U", "program": "dft", "energy_above_hull_meV_per_atom": 39, "magnetic_order": "ferromagnetic"}, "notes_on_the_results": {"notes": ["The Born charges, as means over directions and each element's atoms, are 4.76 for Mn, 3.95 for Ga, 6.92 for Mo and −2.60 for O. A line's dipole needn't follow from the mean Born charges, since their principal values run from 3.71 to 5.34 for Mn, from 4.33 to 9.03 for Mo and from −5.30 to −1.18 for O.", "The remaining notes are on the crystal's structure and ground state.", "The gap depends on the magnetic order: on the k-points of the final runs in r²SCAN+U, an order with opposed spins at +1.6 meV per Mn or Mo atom has a gap about 0.5 eV wider than the given order's."]}, "run_times": {"this_property": ["r²SCAN+U finite-difference Γ-point phonons with their ground state (18 atoms, 128 k-points, spin-polarised): 6.3 min on 16 vCPUs (Intel Xeon).", "r²SCAN+U single point with Berry-phase polarisation, 22 runs (18 atoms, 320 k-points, spin-polarised): 9 s to 1.8 min each on 16 vCPUs, summing to 19 min.", "HSE06 single point (18 atoms, 75 k-points, spin-polarised): 77 s on 16 vCPUs (AMD EPYC).", "HSE06 DFPT permittivity and Born charges with their ground state (18 atoms, 75 k-points, further k-points of its own for the field's response, spin-polarised): 7.8 min on 32 vCPUs (Intel Xeon).", "Together these used 11 vCPU-hours."]}}